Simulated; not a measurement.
{"formula": "Cs3Mo6O2(PO4)2(P2O7)4", "space_group": "P-1", "property": "plasma frequency and Fermi velocity", "method": {"name": "r²SCAN+U (U = 2.7 eV on Mo)", "program": "The DFT code and BoltzTraP2 26.3.1", "known_error": "In our tests on 28 metals, its plasma frequencies missed the measured ones by 13% in the median and were mostly too high, most of all in the magnets Fe and FeSn, at 1.7 and 2.6 times the measured."}, "notes": ["BoltzTraP2 interpolated the bands from 352 irreducible k-points. The sums over the Fermi surface are at 300 K, without spin–orbit coupling. The plasma frequency is Drude's, unscreened. All electrons are taken to have one mean free path λ, which isn't calculated. Correlations that make electrons heavier are left out.", "These figures depend on the U, and this method can leave a real Mott insulator metallic.", "These are the figures of the magnetic order that is given, and can change much with that order.", "The remaining notes are on the crystal's structure and ground state.", "r²SCAN+U can choose the wrong magnetic order, or give one to a crystal that really has none."], "caution": "Some of these results are doubtful; see the notes after them.", "values": {"plasma_frequency_eV": 0.59, "rms_fermi_velocity_1e5_m_per_s": 1.79, "resistivity_times_mean_free_path_1e-16_ohm_m2": 254, "lowest_plasma_frequency_eV": 0.06, "highest_plasma_frequency_eV": 1.02, "resistivity_times_mean_free_path_along_best_axis_1e-16_ohm_m2": 85.3, "resistivity_times_mean_free_path_along_worst_axis_1e-16_ohm_m2": null, "spin_polarisation_of_current_percent": 100}, "structure": {"cell": {"a": 6.473, "b": 9.554, "c": 14.324, "alpha": 89.86, "beta": 91.44, "gamma": 105.96}, "sites": [["Cs", "1a", 0, 0, 0], ["Cs", "2i", 0.0381, 0.3752, 0.2842], ["Mo", "2i", 0.2648, 0.3351, 0.6126], ["Mo", "2i", 0.2832, 0.3697, 0.8639], ["Mo", "2i", 0.3794, 0.0407, 0.2499], ["P", "2i", 0.157, 0.0461, 0.7467], ["P", "2i", 0.2598, 0.7171, 0.1129], ["P", "2i", 0.286, 0.7648, 0.4105], ["P", "2i", 0.4883, 0.7195, 0.9388], ["P", "2i", 0.4945, 0.7032, 0.5753], ["O", "2i", 0.0237, 0.6326, 0.1033], ["O", "2i", 0.0539, 0.674, 0.4127], ["O", "2i", 0.071, 0.0558, 0.2447], ["O", "2i", 0.175, 0.128, 0.6535], ["O", "2i", 0.2129, 0.1489, 0.8313], ["O", "2i", 0.2572, 0.3947, 0.7352], ["O", "2i", 0.2888, 0.8509, 0.1716], ["O", "2i", 0.2952, 0.2848, 0.4753], ["O", "2i", 0.3021, 0.9436, 0.7474], ["O", "2i", 0.3224, 0.9144, 0.3685], ["O", "2i", 0.3354, 0.3178, 0.0019], ["O", "2i", 0.3362, 0.7743, 0.0101], ["O", "2i", 0.3472, 0.5491, 0.573], ["O", "2i", 0.3456, 0.5921, 0.8853], ["O", "2i", 0.3667, 0.7983, 0.5181], ["O", "2i", 0.3914, 0.6145, 0.1439], ["O", "2i", 0.4172, 0.6699, 0.3697], ["O", "2i", 0.4191, 0.1505, 0.1218], ["O", "2i", 0.4653, 0.237, 0.3268]], "relaxed_in": "r²SCAN+U (U = 2.7 eV on Mo)", "starting_structure": "a measured one from the Crystallography Open Database"}, "ground_state": {"method": "r²SCAN+U", "program": "dft", "energy_above_hull_meV_per_atom": 0, "magnetic_order": "ferromagnetic", "kind_of_order_is_decided_in_this_method": false}, "notes_on_the_results": {"notes": ["The plasma frequency is 1.02 eV along a and 0.06 across that direction, with a root mean square of 0.59.", "The resistivity times λ is 85.3 × 10⁻¹⁶ Ω m² along a, 26000 at 27° from [01−1] and 28000 at 10° from [011], with a harmonic mean of 254. A product of over 999 isn't given as a value, since it is only rough, and the k-mesh's noise can make it far too low.", "The mean plasma frequency is 0.59 eV for the majority spin and 0.00 eV for the minority spin, which add in squares. In these sums the two spins have 0.06 and 0.00 states per eV and atom. With one relaxation time, the current's spin polarisation is 100%, in favour of the majority spin.", "A plasma frequency under 0.2 eV may be mostly the k-mesh's noise.", "Its free electrons move almost only along one direction. Such a metal often opens a gap by a Peierls distortion, which needs a larger cell or less symmetry than the relaxation allows.", "The remaining notes are on the crystal's structure and ground state.", "The magnetic order is undecided, since the lowest states are too close to rank with confidence.", "The ground state's Fermi level lies about 0.2 eV below a gap of about 0.6 eV, with 1 hole between them for every 57 atoms.", "The crystal comes out as a metal with its U, which suits insulators: a U favours moments, and an order of charges or orbitals that would open a gap can be missed."]}, "run_times": {"this_property": ["r²SCAN+U single point with band energies, 6 runs (57 atoms, 120 k-points, spin-polarised): from 2.8 min (bands at 52 k-points) to 6.6 min (bands at 320 k-points) on 16 vCPUs (AMD EPYC), summing to 30 min.", "BoltzTraP2, band interpolation and Boltzmann transport, 3 runs (57 atoms, 3 bands): from 2 s (52 irreducible k-points) to 3 s (352 irreducible k-points) on 4 vCPUs (AMD EPYC), summing to 7 s.", "Together these used 8.1 vCPU-hours."]}}